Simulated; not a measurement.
{"formula": "CuScSnTe3", "space_group": "P2_1/m", "property": "relaxed structure and formation energy", "method": {"name": "r²SCAN+rVV10", "program": "our DFT code"}, "notes": ["The values with spin–orbit coupling rest on a further run, with no atom moved. All the others leave it out. In our tests on six compounds, our DFT code and VASP differed by 0.01 eV per atom on average in the coupling's effect on the formation energy.", "The hull is built from a list of measured and predicted phases of these elements, in the same method. Most of those were relaxed by a learned potential and then loosely by DFT, which in a few left the potential's cell as it was.", "In our tests the cohesive energies of 22 transition metals missed by 0.4 eV per atom on average, and a compound carries its elements' errors in proportion.", "A label such as Te1 counts that element's sites, in the structure's order.", "The formation energy is relative to fcc Cu, hcp Sc (ferromagnetic in r²SCAN+rVV10, unlike the real metal; the moments lower that metal by about 40 meV per Sc atom), grey Sn and trigonal Te.", "Our list of phases has no other structure of this formula, so none was compared.", "r²SCAN+rVV10 puts Cu's and Ag's filled d levels too high, so such a compound's gap is typically 0.6 to 1.1 eV too narrow, and can close."], "caution": "Some of these results are doubtful; see the notes after them.", "structure": {"cell": {"a": 8.662, "b": 4.145, "c": 9.402, "beta": 105.02}, "sites": [["Cu", "2e", 0.0739, 0.25, 0.0756], ["Sc", "2e", 0.6778, 0.25, 0.6681], ["Sn", "2e", 0.1934, 0.25, 0.7435], ["Te", "2e", 0.0972, 0.25, 0.3642], ["Te", "2e", 0.5649, 0.25, 0.3436], ["Te", "2e", 0.7585, 0.25, 0.9845]], "relaxed_in": "r²SCAN+rVV10", "before_relaxation": {"source": "a calculated one from the Alexandria database", "space_group": "P2_1/m", "cell": {"a": 8.749, "b": 4.179, "c": 9.507, "beta": 105.26}, "sites": [["Cu", "2e", 0.0758, 0.25, 0.0784], ["Sc", "2e", 0.6791, 0.25, 0.6697], ["Sn", "2e", 0.1934, 0.25, 0.7428], ["Te", "2e", 0.0975, 0.25, 0.3658], ["Te", "2e", 0.5644, 0.25, 0.346], ["Te", "2e", 0.759, 0.25, 0.9847]]}}, "values": {"formation_energy_eV_per_atom": -0.663, "energy_above_hull_meV_per_atom": 50, "cohesive_energy_eV_per_atom": 3.88, "band_gap_eV": 0.55, "gap_is_direct": false, "least_direct_gap_eV": 0.88, "density_g_per_cm3": 6.21, "volume_Å3_per_atom": 27.17, "magnetic_order": "none", "formation_energy_with_spin_orbit_eV_per_atom": -0.652, "band_gap_with_spin_orbit_eV": 0.48, "least_direct_gap_with_spin_orbit_eV": 0.82, "dimensions_of_bonding": 3, "is_polar": false, "nearest_neighbours_Å": {"Cu–Te": 2.64, "Sc–Te": 2.87, "Sn–Te": 3.2}, "neighbours": {"Cu": "4 Te (1 at 2.64 and 3 at 2.67 Å), 2 Cu at 2.65 Å, 2 Sc at 3.47 Å and 1 Sn at 3.53 Å [CuTe₄ tetrahedron, angles 97 to 120°]", "Sc": "6 Te at 2.87 to 2.95 Å [ScTe₆ octahedron, angles 85 to 97°]", "Sn": "7 Te at 3.20 to 3.45 Å and 1 Cu at 3.53 Å", "Te1": "1 Cu at 2.67 Å, 2 Sc at 2.91 Å and 3 Sn (2 at 3.22 and 1 at 3.45 Å)", "Te2": "3 Sc (2 at 2.93 and 1 at 2.95 Å) and 2 Sn at 3.20 Å", "Te3": "3 Cu (1 at 2.64 and 2 at 2.67 Å), 1 Sc at 2.87 Å and 2 Sn at 3.23 Å"}, "lowest_mixture_of_other_formulas": [{"formula": "Sc2Te3", "space_group": "Fddd", "share_of_atoms": 0.417, "formation_energy_eV_per_atom": -1.442, "structure_is_from": "the Materials Project"}, {"formula": "SnTe", "space_group": "Fm-3m", "share_of_atoms": 0.267, "formation_energy_eV_per_atom": -0.283, "structure_is_from": "the Materials Project"}, {"formula": "Cu5Sn2Te7", "space_group": "C2", "share_of_atoms": 0.233, "formation_energy_eV_per_atom": -0.16, "structure_is_from": "the Materials Project"}, {"formula": "Cu", "share_of_atoms": 0.083}], "energy_above_that_mixture_meV_per_atom": 50}, "notes_on_the_results": {"notes": ["DFT reaches this structure both by itself and after a learned potential has taken the relaxation's first steps. No distortion of lower symmetry was looked for, except any that an order of spins or orbitals brings, so the crystal may be unstable against one.", "With a gap as narrow as this crystal's, r²SCAN+rVV10 can put the wrong valley lowest, as it does in Ge.", "Through its 4 Te, Cu shares edges with 2 Cu, 2 Sc and 3 Sn, and corners with 2 Cu (Cu–Te–Cu 102°), 1 Sc and 3 Sn. Through its 6 Te, Sc shares edges with 2 Cu, 4 Sc and 4 Sn, and corners with 1 Cu and 6 Sn. Through its 7 Te, Sn shares faces with 2 Sn, edges with 3 Cu, 4 Sc and 2 Sn, and corners with 3 Cu and 6 Sc.", "No moments survive from a start with parallel spins.", "The band gap is indirect, from a point near k = (0.3, 0.07, −0.38) to the zone-boundary point k = (0, 0.5, 0). The least direct gap lies at a point near k = (0, 0, 0.2). Here k is in the reciprocal axes of the conventional cell."], "on_the_method": {"known_error": "On compounds with a large volume per atom in our tests, it missed measured formation enthalpies by 0.06 eV per atom and volumes by 1.7% on average. Its competing phases and elements may have used any of our builds. Put on one zero, their energies agreed within 0.13 meV per atom in nine of ten, but about one magnetic run in fifty ended in another state."}}, "run_times": {"relaxation_and_ground_state": ["The learned potential PET-MAD, first guess at the structure, which DFT may not use (12 atoms): 14 s on 4 vCPUs (AMD EPYC).", "Our DFT code, r²SCAN+rVV10 single point, 3 runs (12 atoms): from 14 s (36 k-points) to 15 s (30 k-points, spin-polarised) on 4 vCPUs, summing to 44 s.", "Our DFT code, r²SCAN+rVV10 single point, 3 runs (12 atoms): from 8 s (120 k-points) to 13 s (144 k-points) on 16 vCPUs (AMD EPYC), summing to 33 s.", "Our DFT code, r²SCAN+rVV10 relaxation, 2 runs (12 atoms): 9 s (30 k-points, 4 steps) and 23 s (60 k-points, 9 steps) on 16 vCPUs (AMD EPYC).", "Our DFT code, r²SCAN+rVV10 single point with band energies, 3 runs (12 atoms, 72 k-points): from 11 s (bands at 32 k-points) to 19 s (bands at 141 k-points) on 16 vCPUs (AMD EPYC), summing to 41 s.", "Our DFT code, r²SCAN+rVV10 single point with band energies (12 atoms, 72 k-points, bands at 6 k-points): 19 s on 4 vCPUs (AMD EPYC).", "Our DFT code, r²SCAN+rVV10+SOC single point with band energies (12 atoms, 36 k-points, bands at 14 k-points): 16 s on 16 vCPUs (AMD EPYC).", "Together these used 38 vCPU-minutes."]}}